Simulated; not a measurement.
{"formula": "InAlF4", "space_group": "C2/c", "property": "phonon spectrum", "method": {"name": "harmonic phonons by finite displacements in r²SCAN", "program": "Our DFT code for the forces and phonopy 4.13 for the interpolation, with our own scripts for the force constants and sums", "known_error": "In our tests of r²SCAN, 11 of 136 crystals with a measured structure had an imaginary mode, and in 7 crystals whose lowest mode was at 20i to 73i cm⁻¹, VASP's lay within 9 cm⁻¹ of it."}, "notes": ["The force constants are from frozen waves at 6 distinct wavevectors, on a superlattice that is at least 9 Å across.", "The LO–TO splitting is from Born charges and ε∞ found by perturbation theory in our DFT code with r²SCAN.", "The optical frequencies at Γ are without the shift of the longitudinal modes.", "The zone's boundary is listed only where a wave doubles the cell.", "The dispersion's lines are in the reciprocal axes of the conventional cell, and run from Γ up to the wave that doubles the primitive cell. A point with * is interpolated, which is least sure for the lowest branches, and can make a real mode imaginary. At ζ = 0 the longitudinal modes have their shift for that direction. On a superlattice under 10 Å across, a low mode with * can be off by half or more, as one was in our test of HfVGe.", "A negative frequency is an imaginary one.", "Wavevectors q are in the reciprocal axes of the conventional cell.", "The remaining notes are on the crystal's structure and ground state.", "The gap of a halide in r²SCAN is typically 25 to 35% too narrow, by our tests."], "caution": "Some of these results are doubtful; see the notes after them.", "values": {"has_imaginary_modes": true, "most_imaginary_frequency_cm-1": -37, "most_imaginary_at": "Γ", "highest_frequency_cm-1": 757, "optical_frequencies_at_gamma_cm-1": [-37, 33, 59, 59, 67, 88, 99, 121, 139, 197, 201, 209, 218, 220, 239, 286, 296, 318, 326, 336, 343, 350, 396, 396, 438, 506, 526, 529, 572, 585, 632, 633, 633], "highest_longitudinal_frequency_at_gamma_cm-1": 756, "frequencies_at_zone_boundary_cm-1": {"q = (1, 0, 0)": [-26, 21, 30, 42, 60, 68, 69, 81, 106, 128, 135, 135, 194, 198, 203, 205, 209, 227, 284, 296, 319, 327, 341, 350, 353, 403, 412, 438, 508, 525, 537, 572, 585, 621, 633, 757], "q = (1/2, 1/2, 1/2)": [-24, -23, 43, 50, 89, 104, 118, 120, 121, 140, 151, 159, 199, 201, 215, 222, 244, 259, 260, 265, 289, 290, 341, 358, 374, 377, 405, 413, 555, 564, 574, 574, 590, 592, 630, 636], "q = (1/2, 1/2, 0)": [36, 44, 49, 55, 73, 88, 100, 100, 126, 132, 150, 156, 179, 187, 201, 225, 235, 241, 286, 288, 317, 319, 380, 384, 403, 404, 426, 434, 444, 454, 527, 527, 631, 632, 660, 665], "q = (1, 0, 1/2)": [41, 41, 55, 55, 74, 74, 99, 99, 137, 137, 159, 159, 187, 187, 197, 197, 254, 254, 279, 279, 324, 324, 366, 366, 418, 418, 427, 427, 440, 440, 532, 532, 634, 634, 660, 660], "q = (0, 0, 1/2)": [42, 42, 54, 54, 74, 74, 99, 99, 139, 139, 156, 156, 183, 183, 202, 202, 256, 256, 279, 279, 324, 324, 366, 366, 418, 418, 426, 426, 442, 442, 532, 532, 633, 633, 660, 660]}, "dispersion_cm-1": {"(ζ, 0, 0)": {"ζ = 0": [-37, 0, 0, 0, 33, 59, 59, 67, 88, 121, 139, 158, 197, 201, 209, 218, 220, 240, 286, 296, 318, 326, 336, 343, 350, 396, 402, 438, 506, 526, 539, 572, 585, 633, 633, 757], "ζ = 1/2*": [-31, 12, 28, 35, 55, 60, 62, 68, 91, 127, 135, 150, 197, 197, 206, 212, 215, 234, 285, 296, 318, 326, 339, 347, 352, 402, 404, 438, 507, 525, 538, 572, 585, 627, 633, 757], "ζ = 1": [-26, 21, 30, 42, 60, 68, 69, 81, 106, 128, 135, 135, 194, 198, 203, 205, 209, 227, 284, 296, 319, 327, 341, 350, 353, 403, 412, 438, 508, 525, 537, 572, 585, 621, 633, 757]}, "(0, ζ, 0)": {"ζ = 0": [-37, 0, 0, 0, 33, 59, 67, 88, 99, 110, 121, 139, 197, 208, 209, 220, 220, 239, 286, 302, 318, 336, 343, 350, 396, 396, 406, 438, 506, 527, 529, 572, 613, 632, 633, 662], "ζ = 1/2*": [36, 44, 49, 62, 65, 90, 94, 106, 125, 132, 147, 160, 177, 188, 200, 231, 231, 240, 286, 287, 316, 320, 378, 387, 404, 404, 428, 434, 440, 456, 527, 527, 625, 637, 658, 667], "ζ = 1": [-26, 21, 30, 42, 60, 68, 69, 81, 106, 128, 135, 135, 194, 198, 203, 205, 209, 227, 284, 296, 319, 327, 341, 350, 353, 403, 412, 438, 508, 525, 537, 572, 585, 621, 633, 757]}, "(0, 0, ζ)": {"ζ = 0": [0, 0, 0, 33, 59, 59, 61, 67, 88, 109, 121, 139, 201, 205, 209, 218, 220, 240, 286, 296, 326, 336, 343, 350, 373, 396, 401, 438, 506, 526, 531, 585, 602, 633, 633, 654], "ζ = 1/4*": [35, 38, 42, 43, 68, 81, 89, 92, 104, 122, 127, 155, 188, 191, 211, 224, 227, 232, 279, 301, 329, 338, 340, 368, 381, 396, 404, 452, 472, 492, 517, 570, 628, 632, 650, 650], "ζ = 1/2": [42, 42, 54, 54, 74, 74, 99, 99, 139, 139, 156, 156, 183, 183, 202, 202, 256, 256, 279, 279, 324, 324, 366, 366, 418, 418, 426, 426, 442, 442, 532, 532, 633, 633, 660, 660]}}, "density_of_states": {"bin_width_cm-1": 40, "percent_of_modes": [4, 9, 10, 7, 7, 9, 4, 5, 8, 5, 6, 3, 3, 4, 2, 6, 4, 0, 0], "percent_imaginary": 1.7}, "mean_frequency_cm-1": null, "zero_point_energy_meV_per_atom": null, "vibrational_entropy_J_per_K_mol_atoms": null, "isochoric_heat_capacity_J_per_K_mol_atoms": null}, "structure": {"cell": {"a": 13.576, "b": 4.956, "c": 5.133, "beta": 111.31}, "sites": [["In", "4e", 0, 0.2401, 0.25], ["Al", "4c", 0.25, 0.25, 0], ["F", "8f", 0.1158, 0.3527, 0.8809], ["F", "8f", 0.219, 0.0267, 0.6956]], "relaxed_in": "r²SCAN", "starting_structure": "a calculated one from the Alexandria database"}, "ground_state": {"method": "r²SCAN", "program": "our DFT code", "energy_above_hull_meV_per_atom": 22, "magnetic_order": "none"}, "notes_on_the_results": {"notes": ["There are imaginary modes at 3 of the 6 wavevectors that were calculated. The lowest calculated mode is 37i cm⁻¹ at Γ. It has 47% of its kinetic energy on In, 41% on F and 12% on Al, and moves the atoms mostly along c. F moves furthest. So the crystal would distort at 0 K, unless zero-point motion prevents it. Heat can make such a structure stable, which harmonic phonons can't show.", "The sums over the modes don't count as values, since they need every mode to be real. With every imaginary mode, which is 1.7% of all, taken as a real one of the same size, the sums over the zone give a mean frequency of 292 cm⁻¹, a zero-point energy of 54.3 meV per atom, and at 298 K an entropy of 26.6 and a heat capacity of 20.4 J/(K·mol of atoms)."]}, "run_times": {"this_property": ["Our DFT code, r²SCAN single point, 23 runs (12 atoms, 120 k-points): 14 to 27 s each on 4 vCPUs (AMD EPYC), summing to 8.1 min.", "Our DFT code, r²SCAN single point, 68 runs (24 atoms, 60 k-points): 7 to 20 s each on 16 vCPUs (AMD EPYC), summing to 15 min.", "Our DFT code, r²SCAN DFPT permittivity and Born charges with their ground state (12 atoms, 60 k-points, further k-points of its own for the field's response): 25 s on 16 vCPUs (AMD EPYC).", "phonopy, phonon spectrum and thermal properties from given force constants (12 atoms): 5 s on 4 vCPUs (AMD EPYC).", "phonopy, phonon density of states from given force constants (12 atoms): 3 s on 4 vCPUs (AMD EPYC).", "phonopy, phonon dispersion from given force constants (12 atoms): 1 s on 4 vCPUs (AMD EPYC).", "Together these used 4.7 vCPU-hours."]}}